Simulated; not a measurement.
{"material": "amorphous SiO₂/largely crystalline HfO₂ with an oxide layer of 75% Al and 25% Ca", "family": "dipole layers between amorphous silica and largely crystalline hafnia", "design": {"dopant": "Ca", "codopant": "Al", "share": 75}, "added_cations_1e14_per_cm2": {"Al": 5.44, "Ca": 1.81}, "method": "Learned potentials made this structure. NEP89 quenched the two films, and PET-MAD relaxed them, and then, with every mass set to 25 u, melted the middle of the stack at 5000 K, held it at 3200 K for 4.5 ps, cooled it to 1400 K in 9 ps and then to 100 K, and relaxed it. r²SCAN at 500 eV (PAW, Γ point, dipole correction) then relaxed it for up to 12 steps, towards 0.12 eV/Å. Atoms tagged 0 stayed where the potentials put them, and those tagged 2 moved as one body. The undoped stacks' and crystalline oxides' values were calculated beforehand in the DFT code, with the same PAW files. A threshold shift is the vacuum step of a blank, which is the same stack with a layer of HfO₂, less this stack's.", "check_against_measurements": "This method missed its check: for six elements, differences between mean shifts were 0.32 V off, where 0.25 was allowed and predicting no change gives 0.44. That supports a large change's direction, and not its size. The other quantities are unchecked. Measured with Al alone, in other stacks: +40 mV for each 10¹⁴/cm² (Suarez-Segovia et al., IEEE Electron Device Letters), and +0.12 V for 0.56 nm of its oxide (Zheng et al., IEEE Transactions on Electron Devices, 2022). No measured shift was compared for Ca.", "limits": "There is no silicon channel, gate metal or fixed charge, and the layer was put at the interface by hand. The potentials have no explicit long-range electrostatics. PET-MAD's energies favour large dipoles more than r²SCAN's do, so it probably exaggerates differences between layers. The slab's free faces can set its gap. The melt's height is fixed by an assumed volume for each oxide, which the added thickness mostly repeats.", "note": "This is one small glass. Its step scatters from glass to glass by 0.6 to 1.2 V, depending on the layer, so only the mean of many is a prediction. A state's shares are as the DFT code divides it among the atoms, and another division would give other shares.", "zero_of_the_shifts": "The blank only adds HfO₂ to HfO₂, which should shift nothing, yet its vacuum step lies 0.26 ± 0.05 V from that of the stack with no layer, for an unknown cause. So the zero of these shifts is unsure by about that much, and those from the blank were mostly more negative than the measured ones. This layer's mean shift is negative from the blank and positive from the stack with no layer, so the calculation doesn't show which way it moves a threshold.", "threshold_shift_of_all_cells_V": {"mean": -0.211, "standard_error": 0.076, "cells": 126, "mean_from_the_stack_with_no_layer": 0.06}, "r2SCAN": {"vacuum_step_hafnia_less_silica_eV": -0.567, "slab_gap_eV": 4.194, "highest_filled_state_shares": {"O": 0.95, "Si": 0.0, "Hf": 0.05, "Al": 0.0, "Ca": 0.0}, "lowest_empty_state_shares": {"O": 0.48, "Si": 0.03, "Hf": 0.44, "Al": 0.02, "Ca": 0.02}, "threshold_shift_V": -1.051, "largest_force_left_eV_per_angstrom": 0.075, "dopants": {"Al": {"effective_coordination_number": 4.05, "oxygen_bond_angstrom": 1.794, "share_of_its_oxygens_on_Si": 0.33, "share_of_its_oxygens_on_Hf": 0.71}, "Ca": {"effective_coordination_number": 5.03, "oxygen_bond_angstrom": 2.335, "share_of_its_oxygens_on_Si": 0.88, "share_of_its_oxygens_on_Hf": 0.12}}, "Si_O_Si_bridges": 43, "oxygens_on_one_Si": 10, "O_O_bonds": 0}, "structure_from_the_learned_potentials": {"cell_angstrom": [10.5, 10.5, 29.0], "elements": "O O O O Si O Si O O O O O Si O O Si Si Si O Si Si O O O Si O Si O O Si O O O Si O O O O O Si Si O O Si O O O O O Si Si O O O O O O Si Si O Si O O O Si Si O O Si O O Si O O Hf Hf O O O O O O O O O Hf Hf O Hf O Hf Hf Hf Hf O O Hf O Hf O O O O O O O O Hf Hf O Hf Hf Hf O O O Hf O O O O O O Hf O Hf O O O O O O Hf Hf O O O Hf O O O O Hf Hf O O O O O Al O O Al O Ca O Al O Al Al Ca O Al", "tags": "1011000011011110101110010000111011011111000100010111010000001110010100101121121211222112121112222122121112122222112222212112111112122121111222121111111111111111111", "positions_angstrom": [[4.027, 8.326, 10.256], [8.443, 6.073, 8.039], [7.66, 4.25, 10.06], [4.988, 10.399, 11.77], [9.724, 2.888, 8.521], [2.887, 0.908, 8.225], [4.263, 3.494, 7.193], [10.034, 6.24, 6.029], [0.678, 8.975, 10.426], [1.069, 2.748, 11.94], [4.219, 4.968, 6.526], [9.119, 6.45, 10.728], [3.708, 1.713, 9.338], [5.666, 6.299, 10.398], [2.184, 5.491, 13.098], [7.697, 0.242, 6.05], [10.268, 2.828, 12.942], [8.454, 5.959, 6.406], [6.935, 1.821, 11.269], [3.459, 5.032, 12.289], [8.01, 8.639, 14.693], [3.634, 6.554, 8.388], [2.22, 6.694, 6.224], [8.973, 3.336, 12.105], [1.938, 1.7, 7.139], [7.77, 4.581, 5.816], [6.352, 8.117, 6.31], [4.83, 7.526, 6.166], [4.894, 5.474, 12.826], [6.033, 0.573, 10.721], [8.486, 8.088, 13.208], [3.028, 2.708, 6.437], [8.906, 8.759, 9.091], [8.76, 5.371, 9.5], [8.655, 2.882, 7.333], [9.099, 2.036, 9.773], [8.328, 10.274, 14.816], [3.617, 3.439, 12.183], [2.867, 1.479, 10.694], [8.119, 2.847, 10.818], [7.491, 9.409, 8.693], [9.236, 10.458, 5.607], [0.541, 7.594, 8.124], [2.594, 2.217, 12.107], [6.641, 9.567, 5.578], [3.904, 3.24, 8.785], [10.012, 4.357, 9.155], [6.902, 9.86, 10.121], [6.643, 8.289, 7.893], [4.186, 6.76, 9.875], [5.905, 6.439, 12.035], [2.854, 8.796, 12.502], [7.672, 0.173, 7.684], [10.188, 6.128, 13.032], [0.144, 10.117, 7.892], [0.609, 8.67, 5.723], [5.844, 3.1, 7.022], [0.024, 8.908, 8.972], [0.727, 7.261, 6.524], [7.322, 1.73, 5.498], [8.816, 6.64, 12.409], [0.142, 3.729, 14.212], [3.179, 5.834, 10.832], [1.306, 0.767, 5.967], [0.179, 10.134, 6.261], [4.283, 8.913, 11.791], [0.671, 2.4, 7.94], [7.356, 5.952, 12.516], [3.73, 6.478, 6.79], [7.495, 7.1, 5.764], [5.192, 1.144, 9.475], [7.357, 3.101, 6.405], [7.35, 5.442, 18.713], [2.854, 1.652, 15.934], [7.38, 7.16, 23.074], [0.81, 3.729, 19.336], [7.796, 8.083, 19.088], [8.528, 1.91, 23.502], [2.751, 0.434, 18.581], [8.854, 3.661, 21.689], [5.269, 0.852, 14.673], [10.428, 1.712, 16.197], [3.278, 5.406, 23.499], [0.88, 3.657, 21.496], [0.841, 8.909, 23.454], [0.987, 10.42, 19.392], [3.881, 1.946, 17.863], [8.53, 8.908, 23.502], [5.986, 3.808, 19.324], [6.129, 3.662, 21.489], [1.547, 8.523, 15.924], [3.821, 9.167, 18.36], [1.141, 7.141, 19.324], [7.381, 3.66, 23.075], [3.284, 8.913, 23.498], [6.088, 8.911, 23.443], [4.72, 8.912, 21.968], [9.828, 3.949, 17.914], [9.972, 8.91, 21.98], [3.283, 1.91, 23.498], [8.753, 7.999, 15.964], [3.6, 3.66, 21.681], [0.572, 9.499, 17.487], [10.19, 8.896, 19.804], [2.263, 8.806, 19.731], [3.604, 7.161, 21.689], [2.065, 5.35, 18.919], [4.72, 1.912, 21.968], [7.383, 0.159, 23.075], [0.839, 1.912, 23.456], [9.971, 1.911, 21.981], [2.133, 3.659, 23.078], [8.785, 2.07, 17.706], [3.521, 9.254, 15.588], [8.853, 7.163, 21.683], [6.083, 5.411, 23.446], [2.133, 7.16, 23.079], [6.13, 7.159, 21.487], [0.882, 7.163, 21.495], [4.978, 5.517, 19.863], [3.603, 0.163, 21.682], [2.562, 7.513, 17.616], [7.566, 2.676, 19.072], [2.138, 0.16, 23.08], [4.706, 2.237, 19.691], [6.142, 7.162, 19.317], [1.919, 4.416, 15.807], [10.463, 1.779, 19.582], [4.578, 3.929, 17.611], [0.836, 5.414, 23.447], [8.324, 0.084, 17.578], [8.526, 5.413, 23.498], [4.717, 5.41, 21.97], [3.188, 5.386, 17.022], [6.087, 1.913, 23.442], [4.935, 8.767, 19.88], [10.161, 5.414, 19.933], [6.594, 0.474, 16.004], [5.282, 7.904, 17.536], [8.856, 0.16, 21.689], [0.882, 0.159, 21.499], [6.131, 0.159, 21.489], [9.102, 8.73, 17.841], [9.967, 5.413, 21.974], [1.971, 2.889, 17.937], [0.682, 9.784, 14.64], [2.694, 1.116, 13.281], [10.038, 1.284, 13.346], [10.114, 6.871, 17.957], [9.978, 0.537, 14.921], [5.088, 0.316, 17.429], [5.464, 7.95, 12.421], [0.923, 5.339, 14.343], [4.199, 6.371, 15.679], [1.056, 10.201, 12.339], [1.072, 6.832, 15.257], [3.578, 0.552, 14.76], [6.395, 8.68, 15.076], [1.425, 2.716, 16.189], [4.924, 7.942, 15.779], [1.307, 7.045, 11.528], [7.439, 2.205, 16.275], [9.091, 5.496, 18.49]]}, "structure_after_r2SCAN": {"cell_angstrom": [10.5, 10.5, 29.0], "elements": "O O O O Si O Si O O O O O Si O O Si Si Si O Si Si O O O Si O Si O O Si O O O Si O O O O O Si Si O O Si O O O O O Si Si O O O O O O Si Si O Si O O O Si Si O O Si O O Si O O Hf Hf O O O O O O O O O Hf Hf O Hf O Hf Hf Hf Hf O O Hf O Hf O O O O O O O O Hf Hf O Hf Hf Hf O O O Hf O O O O O O Hf O Hf O O O O O O Hf Hf O O O Hf O O O O Hf Hf O O O O O Al O O Al O Ca O Al O Al Al Ca O Al", "tags": "1011000011011110101110010000111011011111000100010111010000001110010100101121121211222112121112222122121112122222112222212112111112122121111222121111111111111111111", "positions_angstrom": [[4.026, 8.358, 10.224], [8.443, 6.073, 8.039], [7.615, 4.232, 9.976], [4.973, 10.402, 11.762], [9.724, 2.888, 8.521], [2.887, 0.908, 8.225], [4.263, 3.494, 7.193], [10.034, 6.24, 6.029], [0.682, 8.976, 10.412], [1.032, 2.935, 11.83], [4.219, 4.968, 6.526], [9.039, 6.461, 10.668], [3.697, 1.719, 9.331], [5.672, 6.322, 10.386], [2.162, 5.511, 13.043], [7.697, 0.242, 6.05], [10.236, 2.939, 12.838], [8.454, 5.959, 6.406], [6.924, 1.824, 11.247], [3.45, 5.053, 12.259], [7.892, 8.798, 14.479], [3.634, 6.554, 8.388], [2.22, 6.694, 6.224], [8.921, 3.448, 12.041], [1.938, 1.7, 7.139], [7.77, 4.581, 5.816], [6.352, 8.117, 6.31], [4.83, 7.526, 6.166], [4.892, 5.454, 12.805], [6.022, 0.569, 10.72], [8.425, 8.186, 13.029], [3.028, 2.708, 6.437], [8.906, 8.767, 9.094], [8.738, 5.355, 9.479], [8.655, 2.882, 7.333], [9.096, 2.038, 9.772], [8.208, 10.43, 14.553], [3.603, 3.467, 12.091], [2.788, 1.512, 10.638], [8.087, 2.863, 10.781], [7.491, 9.409, 8.693], [9.236, 10.458, 5.607], [0.541, 7.594, 8.124], [2.516, 2.307, 12.013], [6.641, 9.567, 5.578], [3.904, 3.24, 8.785], [10.012, 4.357, 9.155], [6.889, 9.858, 10.115], [6.643, 8.289, 7.893], [4.195, 6.788, 9.864], [5.883, 6.442, 12.029], [2.812, 8.836, 12.455], [7.672, 0.173, 7.684], [10.144, 6.177, 12.942], [0.144, 10.117, 7.892], [0.609, 8.67, 5.723], [5.844, 3.1, 7.022], [0.024, 8.908, 8.972], [0.727, 7.261, 6.524], [7.322, 1.73, 5.498], [8.772, 6.699, 12.33], [0.123, 3.785, 14.152], [3.186, 5.882, 10.82], [1.306, 0.767, 5.967], [0.179, 10.134, 6.261], [4.251, 8.931, 11.767], [0.671, 2.4, 7.94], [7.334, 5.986, 12.522], [3.73, 6.478, 6.79], [7.495, 7.1, 5.764], [5.167, 1.129, 9.48], [7.357, 3.101, 6.405], [7.199, 5.66, 18.434], [2.72, 1.848, 15.716], [7.21, 7.371, 22.793], [0.644, 3.932, 19.07], [7.642, 8.306, 18.857], [8.358, 2.122, 23.221], [2.621, 0.639, 18.35], [8.684, 3.873, 21.408], [5.151, 1.031, 14.436], [10.309, 1.828, 16.011], [3.108, 5.618, 23.219], [0.71, 3.869, 21.216], [0.671, 9.121, 23.174], [0.845, 10.635, 19.128], [3.737, 2.146, 17.622], [8.36, 9.12, 23.222], [5.835, 4.027, 19.058], [5.959, 3.874, 21.209], [1.431, 8.661, 15.734], [3.678, 9.378, 18.113], [0.995, 7.343, 19.077], [7.211, 3.872, 22.795], [3.114, 9.125, 23.218], [5.918, 9.123, 23.163], [4.55, 9.124, 21.688], [9.681, 4.155, 17.615], [9.802, 9.122, 21.699], [3.113, 2.122, 23.217], [8.62, 8.17, 15.756], [3.43, 3.872, 21.4], [0.445, 9.676, 17.247], [10.038, 9.111, 19.534], [2.107, 9.021, 19.477], [3.434, 7.372, 21.408], [1.912, 5.543, 18.682], [4.55, 2.124, 21.688], [7.213, 0.37, 22.795], [0.669, 2.123, 23.176], [9.801, 2.123, 21.7], [1.963, 3.87, 22.798], [8.644, 2.269, 17.46], [3.396, 9.445, 15.406], [8.683, 7.375, 21.403], [5.913, 5.622, 23.165], [1.963, 7.372, 22.799], [5.96, 7.37, 21.207], [0.712, 7.374, 21.214], [4.801, 5.734, 19.566], [3.433, 0.374, 21.401], [2.441, 7.696, 17.405], [7.411, 2.895, 18.799], [1.968, 0.371, 22.8], [4.554, 2.457, 19.436], [5.995, 7.371, 19.058], [1.83, 4.605, 15.678], [10.275, 1.986, 19.306], [4.467, 4.113, 17.344], [0.666, 5.626, 23.167], [8.189, 0.274, 17.302], [8.356, 5.624, 23.218], [4.547, 5.621, 21.69], [3.107, 5.601, 16.842], [5.917, 2.124, 23.162], [4.792, 8.978, 19.61], [9.986, 5.611, 19.653], [6.484, 0.663, 15.757], [5.137, 8.088, 17.286], [8.686, 0.372, 21.409], [0.712, 0.371, 21.219], [5.961, 0.371, 21.208], [8.957, 8.93, 17.622], [9.797, 5.625, 21.694], [1.817, 3.052, 17.72], [0.528, 9.873, 14.444], [2.558, 1.191, 13.162], [10.008, 1.387, 13.172], [9.976, 7.075, 17.703], [9.862, 0.649, 14.75], [4.961, 0.536, 17.166], [5.395, 7.941, 12.414], [0.867, 5.436, 14.255], [4.044, 6.576, 15.434], [0.99, 10.274, 12.232], [0.966, 6.978, 15.065], [3.48, 0.704, 14.622], [6.278, 8.854, 14.856], [1.272, 2.895, 15.959], [4.794, 8.129, 15.539], [1.339, 7.108, 11.554], [7.327, 2.39, 16.0], [8.94, 5.695, 18.201]]}, "run_times": ["melt and quench of 2 cells with the learned potential PET-MAD, 64 runs (163 atoms): 1,989 to 5,285 s each on 4 vCPUs (AMD EPYC, Intel Xeon).", "r²SCAN relaxation, 127 runs (163 atoms): 100 to 832 s each on 16 vCPUs (AMD EPYC, Intel Xeon).", "HSE06 single point, 4 runs (163 atoms): 403 to 799 s each on 16 vCPUs (AMD EPYC, Intel Xeon)."]}